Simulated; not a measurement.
{"formula": "TaRhGe", "space_group": "F-43m", "property": "band gap", "method": {"name": "HSE06, without phonons or spin–orbit coupling, but for the values that name the coupling", "program": "dft"}, "notes": ["The change that spin–orbit coupling makes to the gap is from HSE06 made self-consistent with it."], "values": {"band_gap_eV": 1.73, "gap_type": "indirect", "valence_top_at": "Γ", "conduction_bottom_at": "X", "least_direct_gap_eV": 2.25, "least_direct_gap_at": "X", "band_gap_with_spin_orbit_eV": 1.63, "least_direct_gap_with_spin_orbit_eV": 2.07}, "structure": {"cell": {"a": 5.935}, "sites": [["Ta", "4a", 0, 0, 0], ["Rh", "4c", 0.25, 0.25, 0.25], ["Ge", "4b", 0.5, 0.5, 0.5]], "relaxed_in": "r²SCAN", "starting_structure": "a calculated one from the Alexandria database"}, "ground_state": {"method": "r²SCAN", "program": "dft", "energy_above_hull_meV_per_atom": 0, "band_gap_eV": 1.31, "band_gap_with_spin_orbit_eV": 1.24, "magnetic_order": "none"}, "notes_on_the_results": {"on_the_method": {"known_error": "In our tests on 13 compounds of Ru, Rh or Os without moments, to which it gave under 2.3 eV, HSE06's gap was always wider than the measured one, by 0.35 eV on average."}}, "run_times": {"this_property": ["HSE06 single point with band energies (3 atoms, 7×7×7 k-mesh, bands at 3 k-points): 18 s on 16 vCPUs (AMD EPYC).", "HSE06 single point (3 atoms, 4×4×4 k-mesh): 5 s on 16 vCPUs (AMD EPYC).", "HSE06+SOC single point (3 atoms, 4×4×4 k-mesh): 16 s on 16 vCPUs (AMD EPYC).", "Together these used 10 vCPU-minutes."]}}